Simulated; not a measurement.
{"formula": "Cs2RbTiCl6", "space_group": "C2/m", "property": "Bader charges", "method": {"name": "r²SCAN+U+rVV10 (U = 1.4 eV on Ti), with Bader's analysis of the density", "program": "our DFT code", "known_error": "In our tests on over 100 crystals, our DFT code's and VASP's mean charges of an element differed by 0.01 e in the median, and by about 0.3 e at most, in perchlorates, where our DFT code's match a calculation with all the electrons."}, "notes": ["A Bader charge is not an oxidation state: in a salt it's usually smaller, and in an alloy it also counts how the atoms share the space.", "Our own script averages the atoms' charges, and gives any maximum of the density on a bond between two like atoms of a non-metal or metalloid to those atoms.", "The remaining notes are on the crystal's structure and ground state.", "The crystal's structure is within 0.1 Å of space group I4/m.", "In our tests on five chlorides and bromides, the gap in r²SCAN with a U was up to 1.5 eV too narrow.", "r²SCAN+U+rVV10 can choose the wrong magnetic order, or give one to a crystal that really has none.", "A U can give moments to a compound with one d electron that really has none, as it does the metal SrVO₃, and VO₂, whose ions really pair.", "With a U, an order of the d orbitals can distort a crystal far more than it really does."], "caution": "The crystal's structure or ground state is in some doubt; see the notes after the results.", "structure": {"cell": {"a": 10.766, "b": 11.156, "c": 7.595, "beta": 134.75}, "sites": [["Cs", "4g", 0, 0.2506, 0], ["Rb", "2c", 0, 0, 0.5], ["Ti", "2d", 0, 0.5, 0.5], ["Cl", "4h", 0, 0.2789, 0.5], ["Cl", "4i", 0.2295, 0, 0.3956], ["Cl", "4i", 0.3311, 0, 0.0611]], "relaxed_in": "r²SCAN+U+rVV10 (U = 1.4 eV on Ti)", "starting_structure": "a calculated one from the Alexandria database"}, "values": {"mean_charges_e": {"Cs": 0.89, "Rb": 0.85, "Ti": 1.94, "Cl": -0.76}, "mean_basin_volumes_Å3": {"Cs": 40.6, "Rb": 25.9, "Ti": 9.4, "Cl": 34.3}}, "ground_state": {"method": "r²SCAN+U+rVV10", "program": "our DFT code", "energy_above_hull_meV_per_atom": 8, "magnetic_order": "ferromagnetic", "kind_of_order_is_decided_in_this_method": false}, "notes_on_the_results": {"notes": ["The remaining notes are on the crystal's structure and ground state.", "The crystal's relaxation moved far from the starting structure.", "The crystal's relaxation began in space group Fm-3m with 10 atoms in the primitive cell, and didn't keep that symmetry.", "The magnetic order is undecided, since the lowest states are too close to rank with confidence. The spins lie 7.6 Å or more apart and hardly couple, so they would be paramagnetic at all but the lowest temperatures.", "The gap depends on the order: in r²SCAN+U+rVV10 and on the same k-points, another state, with opposed spins and no net moment, has a gap that is 0.13 eV wider."]}, "run_times": {"this_property": ["Our DFT code, r²SCAN+U+rVV10 single point with Bader charges (10 atoms, 144 k-points, spin-polarised): 69 s on 16 vCPUs (AMD EPYC)."]}}